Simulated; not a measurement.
{"fragment": "CH2C(CH2)CH2O", "formula": "C4H6O", "face": "Ru(10-11)", "about": "Part of a network of reactions for the thermal atomic layer deposition of Ru on itself. The slab was cut from the crystal at rev-vdW-DF2's lattice (a = 2.711, c = 4.276 Å), and is 6.5 Å thick, with its lowest 50% of atoms held. In rev-vdW-DF2 its surface energy is 10% above that of the lowest face that was tried, (0001). In rev-vdW-DF2's tests of this slab with Cl, CO and an adatom, a finer k-mesh than the energies' moved an energy of adsorption by up to 0.02 eV (1.0%), a wider cell (where the site was the same) by 0.008 eV (0.4%), and more held layers by 0.09 eV (4.8%), where the percentages are of those energies' mean size.", "method": "Plane-wave PAW DFT. rev-vdW-DF2 made the structures and vibrations, from starts that learned potentials proposed, and r²SCAN+rVV10, optB88-vdW and RPBE are single points on those structures. optB88-vdW is close kin to rev-vdW-DF2, so their agreement shows little, and RPBE has no dispersion, so it binds large fragments too weakly. A star marks what is adsorbed. Each fragment is alone in its cell on a clean face, where a film that grows is crowded and rough. Energies are electronic, with no zero-point energy unless they say so. The slab is Ru56, with its lowest 28 atoms held, in a cell of 0.93 nm² by 22.5 Å, with a dipole correction. Its k-mesh is 2×2 shifted for structures and 3×3 for energies, which are extrapolated from a Gaussian smearing of 0.2 eV. Each energy had a search for lower electronic states. rev-vdW-DF2's also tested for a magnet, and the other methods have spin only where it found one. Free molecules and solids were relaxed in rev-vdW-DF2 too, in cells and meshes of their own, and each method has one cutoff for them and the slab. Atoms count as bonded within 1.22 times the sum of their covalent radii plus 0.1 Å, and hollows of different stacking aren't told apart. Wavenumbers are with the slab held still, so by the reduced mass the stretch of a bond to one of its atoms is too low, by up to about half where that atom is much the lighter.", "search": "The learned potential PET-MAD relaxed 112 starts, which were made by docking it at random sites. It then tried 96 changes to the lowest. Another learned potential relaxed 144 more starts. DFT relaxed 5 of the proposed structures.", "known_errors": ["Against 9 binding energies of H, O and small molecules on Ru, Rh and Ir, derived from measurements, the mean absolute error was 0.33 eV (29% of the mean size) in rev-vdW-DF2, 0.49 (43%) in r²SCAN+rVV10, 0.33 (29%) in optB88-vdW and 0.29 (25%) in RPBE. In rev-vdW-DF2, all of them were too strong. RPBE's error is mostly that of NH₃ and two alkanes, which it binds too weakly or not at all. In rev-vdW-DF2, 7 differences between them of over 0.2 eV (0.61 on average) were 25% off, and 100% had the right sign. So rev-vdW-DF2 missed our pass mark (0.2 eV and 25%, with differences under 50% off and 85% right in sign). Trends between faces are barely tested. No measured case had a halogen, a precursor or a large ligand, or was on Mo or a compound.", "A random 75 early fragments were searched again, about three times as hard and from another seed. In rev-vdW-DF2 that found a state over 0.1 eV lower (3% of a mean formation energy) in 6 of them, by at most 0.8 eV. The larger ones among them had had about 50 to 65 starts on PET-MAD, where later ones have 112."], "first_starts_that_became_something_else_on_PET-MAD": {"CH2C(CH2)CHO* + H*": 9, "CH2C(CH)CH2O* + H*": 3, "CH2C(CH2)CO* + 2 H*": 3, "cyclo[C(CH2)2CH2O]*": 2, "others": 3}, "formation_energy_eV": {"reaction": "4 CH4(g) + H2O(g) → CH2C(CH2)CH2O* + 6 H2(g)", "rev-vdW-DF2": 2.38, "r²SCAN+rVV10": 2.55, "optB88-vdW": 2.46, "RPBE": 4.59, "range": "2.21 eV, 74% of their mean size (0.17 eV without RPBE)", "signs": "agree"}, "in_rev-vdW-DF2": {"bonded": "C to 1 Ru (×2); C to 2 Ru; H to 1 Ru; O to 2 Ru", "bonds_to_the_slab_Å": {"C1–Ru(s)": [2.16], "C4–Ru(s)": [2.27], "C5–Ru(s)": [2.21, 2.29], "H7–Ru(s)": [1.98], "O11–Ru(s)": [2.07, 2.08]}, "own_bonds_Å": {"C1–C4": 1.45, "C4–C5": 1.47, "C5–H7": 1.15, "C4–C8": 1.52, "C8–O11": 1.44}, "bader_charge_e": -0.89, "bader_charges_e": {"C1": -0.19, "C4": -0.09, "C5": -0.27, "C8": 0.49, "O11": -0.99}, "work_function_eV": {"clean": 5.2, "with_it": 4.31}, "d_band_centre_of_the_bonded_atoms_when_clean_eV": -1.38, "largest_move_of_a_slab_atom_Å": 0.09, "wavenumbers_cm-1": "95 146 165 299 315 349 364 398 414 479 548 582 703 801 911 933 936 963 974 1045 1191 1221 1284 1317 1369 1389 1427 2423 2796 2908 2953 2972 3047", "poses_and_their_eV_above_it_on_the_structures_mesh": [["C to 1 Ru (×2); C to 2 Ru; H to 1 Ru; O to 2 Ru", 0.0], ["C to 1 Ru (×2); C to 2 Ru; O to 2 Ru", 0.03], ["C to 1 Ru (×2); C to 2 Ru; H to 1 Ru; O to 2 Ru", 0.05], ["C to 2 Ru (×2); C to 1 Ru; H to 1 Ru; O to 2 Ru", 0.1], ["C to 1 Ru (×3); O to 2 Ru", 0.18]], "structure_Å": "C1 0.00 0.00 1.86; H2 -0.61 0.78 2.32; H3 1.08 0.10 2.11; C4 -0.53 -1.35 1.86; C5 0.38 -2.49 1.68; H6 0.18 -3.39 2.29; H7 1.48 -2.23 1.91; C8 -1.89 -1.62 2.48; H9 -2.17 -0.77 3.14; H10 -1.84 -2.54 3.09; O11 -2.98 -1.78 1.56; Ru(s) -0.51 -0.40 -0.21; Ru(s) -0.47 -3.15 -0.24; Ru(s) 1.78 -1.85 -0.01; Ru(s) -3.16 -3.22 0.07; Ru(s) -3.20 -0.39 0.05"}, "run_times": ["a search for a fragment's poses with the learned potential PET-MAD (67 atoms): 340 s on 16 vCPUs (AMD EPYC).", "relaxations with a learned potential, and not DFT (67 atoms): 18 s on one shared H100.", "rev-vdW-DF2 relaxation of a slab, 6 runs (56 to 67 atoms): 27 to 103 s each on 16 vCPUs (AMD EPYC, Intel Xeon).", "rev-vdW-DF2 single point on a slab, with a search for lower electronic states, 3 runs (56 to 67 atoms): 19 to 327 s each on 16 vCPUs (AMD EPYC, Intel Xeon).", "r²SCAN+rVV10 single point on a slab, with a search for lower electronic states, 2 runs (56 to 67 atoms): 134 to 392 s each on 16 vCPUs (AMD EPYC, Intel Xeon).", "optB88-vdW single point on a slab, with a search for lower electronic states, 2 runs (56 to 67 atoms): 45 to 122 s each on 16 vCPUs (AMD EPYC, Intel Xeon).", "RPBE single point on a slab, with a search for lower electronic states, 2 runs (56 to 67 atoms): 50 to 65 s each on 16 vCPUs (Intel Xeon).", "rev-vdW-DF2 force constants of an adsorbate by finite differences in the DFT code, 2 runs (67 atoms): 494 to 832 s each on 16 vCPUs (AMD EPYC, Intel Xeon)."]}